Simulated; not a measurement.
{"formula": "GdScBr6", "space_group": "C2", "property": "Mössbauer parameters", "of": {"nucleus": "155Gd"}, "method": {"name": "r²SCAN+rVV10", "program": "dft", "known_error": "In our tests its isomer shifts missed 17 measured ones by 0.02 mm/s on average, of a range of 0.7."}, "notes": ["The parameters are for atoms at rest. Velocities are for the γ ray of 86.5 keV. The coupling is eQVzz, for the ground level's tabulated quadrupole moment Q of +1270 mb (Stone, IAEA, INDC(NDS)-0833, 2021).", "The isomer shift is against a source in SmPd₃, from the density at the nucleus by a straight line that is fitted to the measured shifts of 17 sites. Thirteen of those sites are in closely related silicides, and none is in an oxide. In our tests on three metals, Vzz was 0.4 to 1.6 times the measured one.", "Spin–orbit coupling is left out, which can move the gradients at and beside Gd. In our tests it moved some heavy elements' by next to nothing, and Bi's in Bi₂Se₃ by over half.", "The gradients are those of the magnetic state, whose order, uneven filling of the orbitals or slight distortion can give a site a gradient or an asymmetry that the structure's symmetry forbids.", "The remaining notes are on the crystal's structure and ground state.", "The gap of a halide in r²SCAN+rVV10 is typically 25 to 35% too narrow, by our tests.", "r²SCAN+rVV10 can choose the wrong magnetic order, or give one to a crystal that really has none."], "caution": "The crystal's structure or ground state is in some doubt; see the notes after the results.", "structure": {"cell": {"a": 6.92, "b": 11.975, "c": 6.713, "beta": 110.04}, "sites": [["Gd", "2a", 0, 0, 0], ["Sc", "2a", 0, 0.6674, 0], ["Br", "4c", 0.2306, 0.8246, 0.2501], ["Br", "4c", 0.232, 0.6649, 0.7576], ["Br", "4c", 0.2418, 0.5128, 0.2461]], "relaxed_in": "r²SCAN+rVV10", "starting_structure": "a guess, made by putting other elements into another crystal's structure, and relaxing or resizing it with learned potentials"}, "values": {"sites": {"Gd": {"isomer_shift_mm_per_s": 0.52, "quadrupole_coupling_mm_per_s": 1.45, "Vzz_1e21_V_per_m2": 3.3, "asymmetry": 0.39, "Vzz_axis": "at 57° to its shortest bond (to Br)"}}}, "ground_state": {"method": "r²SCAN+rVV10", "program": "dft", "energy_above_hull_meV_per_atom": 19, "magnetic_order": "ferromagnetic", "kind_of_order_is_decided_in_this_method": false}, "notes_on_the_results": {"notes": ["No hyperfine field is given, since in our tests at Eu and Gd its contact part was 3 to 8 times the whole measured field.", "The remaining notes are on the crystal's structure and ground state.", "The magnetic order is undecided, since the lowest states are too close to rank with confidence.", "The gap depends on the order: in r²SCAN+rVV10 and on the same k-points, another state, with opposed spins and no net moment, has a gap that is 0.07 eV wider."]}, "run_times": {"this_property": ["r²SCAN+rVV10 single point with electric field gradients (8 atoms, 192 k-points, spin-polarised): 62 s on 16 vCPUs (Intel Xeon)."]}}